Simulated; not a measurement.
{"formula": "Pr6Fe13Hg", "space_group": "I4/mcm", "property": "electric field gradients and quadrupole couplings", "method": {"name": "r²SCAN", "program": "our DFT code", "known_error": "These runs use our DFT code's usual PAW data, as the ground state did."}, "notes": ["The gradients are for atoms at rest. Vzz is the tensor's principal value of largest size. A coupling is the size of eQVzz/h, for the isotope's tabulated quadrupole moment Q (Stone, IAEA, INDC(NDS)-0833, 2021). A site's number counts its element's sites in the structure's order.", "Spin–orbit coupling is left out, which can move the gradients at and beside Hg. In our tests it moved some heavy elements' by next to nothing, and Bi's in Bi₂Se₃ by over half.", "We haven't compared a gradient at Hg with measurement, so the known error doesn't cover it.", "The gradients are those of the magnetic state, whose order, uneven filling of the orbitals or slight distortion can give a site a gradient or an asymmetry that the structure's symmetry forbids. Where it makes a site's atoms differ, the largest is given. An NQR line leaves out the hyperfine field of that order, which would split it.", "In our tests on five metals of lanthanides with 4f in the core, each relaxed in both codes, our DFT code's and VASP's gradients at atoms other than the lanthanide and Pt differed by up to a quarter, and small ones and their asymmetries by more.", "Any hyperfine field from the 4f moments of Pr is left out.", "The remaining notes are on the crystal's structure and ground state.", "Pr is calculated as trivalent, with its 4f electrons held in the core, so their moment and levels are left out. Its PAW file is pslibrary's, regenerated with an added f projector that was set by agreement with VASP.", "r²SCAN puts the magnetic metals Cr, Fe and Co too low in energy beside many of their compounds, so one that has been made can seem unstable, most of all where that element is among its competing phases.", "The ground state's values with spin–orbit coupling are our DFT code's without it, plus the changes that VASP finds in r²SCAN, since our DFT code can't add it with our PAW files that hold 4f electrons in the core.", "r²SCAN can give a metal moments that are too large, or that the real one lacks, and can choose the wrong order."], "caution": "Some of these results are doubtful; see the notes after them.", "structure": {"cell": {"a": 8.124, "c": 23.705}, "sites": [["Pr", "8f", 0, 0, 0.1082], ["Pr", "16l", 0.1614, 0.6614, 0.1872], ["Fe", "4d", 0, 0.5, 0], ["Fe", "16k", 0.0674, 0.2078, 0], ["Fe", "16l", 0.1136, 0.6136, 0.4088], ["Fe", "16l", 0.1778, 0.6778, 0.0576], ["Hg", "4a", 0, 0, 0.25]], "relaxed_in": "r²SCAN", "starting_structure": "a calculated one from the Materials Project"}, "values": {"sites": {"Pr1": {"Vzz_1e21_V_per_m2": null}, "Pr2": {"Vzz_1e21_V_per_m2": null}, "Fe1": {"Vzz_1e21_V_per_m2": 1.1, "asymmetry": 0.84}, "Fe2": {"Vzz_1e21_V_per_m2": -3.49, "asymmetry": 0.04}, "Fe3": {"Vzz_1e21_V_per_m2": -3.77, "asymmetry": 0.32}, "Fe4": {"Vzz_1e21_V_per_m2": -3.18, "asymmetry": 0.06}, "Hg": {"Vzz_1e21_V_per_m2": 3.91, "asymmetry": 0.0, "Vzz_axis": "along c (towards a neighbouring Pr)", "isotope": "201Hg", "quadrupole_coupling_size_MHz": 36.6, "highest_NQR_line_MHz": 18.3}}}, "ground_state": {"method": "r²SCAN", "program": "our DFT code", "energy_above_hull_meV_per_atom": 34, "magnetic_order_without_4f_moments": "ferromagnetic", "kind_of_order_is_decided_in_this_method": false}, "notes_on_the_results": {"notes": ["In 10²¹ V/m², Vzz comes out as +2.47 (asymmetry 0.00) at Pr1 and −2.64 (asymmetry 0.26) at Pr2. That isn't given as a value, since the 4f electrons are frozen as a round shell, which leaves out their own gradient.", "At Fe1, Fe2, Fe3 and Fe4, a coarser mesh of k-points may change the gradient by up to a quarter, or by 0.04 × 10²¹ V/m² where it is small.", "Where the asymmetry is near 1, Vzz's sign and axis say little.", "The remaining notes are on the crystal's structure and ground state.", "The magnetic order is undecided, since the lowest states are too close to rank with confidence."]}, "run_times": {"this_property": ["Our DFT code, r²SCAN single point with electric field gradients (40 atoms, 147 k-points, spin-polarised): 5.5 min on 16 vCPUs (Intel Xeon).", "Our DFT code, r²SCAN single point with electric field gradients on a coarser k-mesh as a check (40 atoms, 75 k-points, spin-polarised): 75 s on 16 vCPUs (Intel Xeon).", "Together these used 1.8 vCPU-hours."]}}